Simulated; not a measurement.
{"formula": "Ta5VW2", "space_group": "I4/mmm", "property": "electric field gradients and quadrupole couplings", "method": {"name": "r²SCAN", "program": "dft", "known_error": "In our tests on 74 crystals, none a known magnet or with a U, 83 quadrupole couplings lay typically 10% from the measured ones, but small ones can be far off, and in four salts with nearly degenerate d orbitals Fe's Mössbauer splittings were mostly 1.6 to 3 times too large."}, "notes": ["The gradients are for atoms at rest. Vzz is the tensor's principal value of largest size. A coupling is the size of eQVzz/h, for the isotope's tabulated quadrupole moment Q (Stone, IAEA, INDC(NDS)-0833, 2021). A site's number counts its element's sites in the structure's order.", "Spin–orbit coupling is left out, which can move the gradients at and beside Ta and W. In our tests it moved some heavy elements' by next to nothing, and Bi's in Bi₂Se₃ by over half.", "We haven't compared a gradient at W with measurement, so the known error doesn't cover it.", "The remaining notes are on the crystal's structure and ground state.", "r²SCAN can give a metal moments that are too large, or that the real one lacks, and can choose the wrong order."], "caution": "Some of these results are doubtful; see the notes after them.", "structure": {"cell": {"a": 4.578, "c": 12.977}, "sites": [["Ta", "2a", 0, 0, 0], ["Ta", "8g", 0, 0.5, 0.1274], ["V", "2b", 0, 0, 0.5], ["W", "4e", 0, 0, 0.2498]], "relaxed_in": "r²SCAN", "starting_structure": "a calculated one from the Alexandria database"}, "values": {"sites": {"Ta1": {"Vzz_1e21_V_per_m2": null}, "Ta2": {"Vzz_1e21_V_per_m2": 1.88, "asymmetry": 0.96, "isotope": "181Ta", "quadrupole_coupling_size_MHz": 144, "highest_NQR_line_MHz": 27.9}, "V": {"Vzz_1e21_V_per_m2": 1.22, "asymmetry": 0.05, "Vzz_axis": "along c", "isotope": "51V", "quadrupole_coupling_size_MHz": 1.54, "highest_NQR_line_MHz": 0.33}, "W": {"Vzz_1e21_V_per_m2": -3.61, "asymmetry": 0.27}}}, "ground_state": {"method": "r²SCAN", "program": "dft", "energy_above_hull_meV_per_atom": 62, "magnetic_order": "antiferromagnetic"}, "notes_on_the_results": {"notes": ["In 10²¹ V/m², Vzz comes out as −0.6 (asymmetry 0.07) at Ta1. That isn't given as a value, since it changes much with the k-points.", "At V, a coarser mesh of k-points changes the gradient by 5%.", "By Löwdin's projections, V's d orbitals hold 3.84 electrons, and dxy + dx²−y² − (dxz + dyz)/2 − dz² is +0.01, with z along the axis of Vzz. These counts move charge from anions to cations, so they compare only between sites with like neighbours, and to about 0.03 electron. A positive imbalance makes Vzz more positive, but uneven p orbitals, which aren't counted, often outweigh it.", "At Ta2 and W, a coarser mesh of k-points may change the gradient by up to a quarter, or by 0.04 × 10²¹ V/m² where it is small.", "The gradients are those of the magnetic state, whose order, uneven filling of the orbitals or slight distortion can give a site a gradient or an asymmetry that the structure's symmetry forbids. Where it makes a site's atoms differ, the largest is given. Vzz runs from −1.54 to +1.88 at Ta2. An NQR line leaves out the hyperfine field of that order, which would split it.", "Where the asymmetry is near 1, Vzz's sign and axis say little.", "The remaining notes are on the crystal's structure and ground state.", "In its magnetic order, a distortion strains the crystal by up to 0.4%, which is averaged out in the structure that is given."]}, "run_times": {"this_property": ["r²SCAN single point with electric field gradients, 2 runs (16 atoms, spin-polarised): 93 s (392 k-points) and 2.9 min (784 k-points) on 16 vCPUs (AMD EPYC).", "r²SCAN single point (16 atoms, 400 k-points, spin-polarised): 68 s on 16 vCPUs (AMD EPYC).", "Together these used 90 vCPU-minutes."]}}